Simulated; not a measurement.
{"material": "amorphous SiO₂/largely crystalline HfO₂ with an oxide layer of Bi", "family": "dipole layers between amorphous silica and largely crystalline hafnia", "design": {"dopant": "Bi", "codopant": null, "share": 50}, "added_cations_1e14_per_cm2": {"Bi": 7.26}, "method": "Learned potentials made this structure. NEP89 quenched the two films, and PET-MAD relaxed them, and then, with every mass set to 25 u, melted the middle of the stack at 5000 K, held it at 3200 K for 4.5 ps, cooled it to 1400 K in 9 ps and then to 100 K, and relaxed it. r²SCAN at 500 eV (PAW, Γ point, dipole correction) then relaxed it for up to 12 steps, towards 0.12 eV/Å. Atoms tagged 0 stayed where the potentials put them, and those tagged 2 moved as one body. The undoped stacks' and crystalline oxides' values were calculated beforehand in the DFT code, with the same PAW files. A threshold shift is the vacuum step of a blank, which is the same stack with a layer of HfO₂, less this stack's.", "check_against_measurements": "This method missed its check: for six elements, differences between mean shifts were 0.32 V off, where 0.25 was allowed and predicting no change gives 0.44. That supports a large change's direction, and not its size. The other quantities are unchecked. No measured shift was compared for Bi.", "limits": "There is no silicon channel, gate metal or fixed charge, and the layer was put at the interface by hand. The potentials have no explicit long-range electrostatics. PET-MAD's energies favour large dipoles more than r²SCAN's do, so it probably exaggerates differences between layers. The slab's free faces can set its gap. The melt's height is fixed by an assumed volume for each oxide, which the added thickness mostly repeats.", "note": "This is one small glass. Its step scatters from glass to glass by 0.6 to 1.2 V, depending on the layer, so only the mean of many is a prediction. A state's shares are as the DFT code divides it among the atoms, and another division would give other shares.", "zero_of_the_shifts": "The blank only adds HfO₂ to HfO₂, which should shift nothing, yet its vacuum step lies 0.26 ± 0.05 V from that of the stack with no layer, for an unknown cause. So the zero of these shifts is unsure by about that much, and those from the blank were mostly more negative than the measured ones.", "threshold_shift_of_all_cells_V": {"mean": -0.673, "standard_error": 0.064, "cells": 128, "mean_from_the_stack_with_no_layer": -0.408}, "r2SCAN": {"vacuum_step_hafnia_less_silica_eV": -0.543, "slab_gap_eV": 2.831, "highest_filled_state_shares": {"O": 0.81, "Si": 0.0, "Hf": 0.05, "Bi": 0.14}, "lowest_empty_state_shares": {"O": 0.43, "Si": 0.0, "Hf": 0.05, "Bi": 0.53}, "threshold_shift_V": -1.049, "largest_force_left_eV_per_angstrom": 0.074, "dopants": {"Bi": {"effective_coordination_number": 3.79, "oxygen_bond_angstrom": 2.187, "share_of_its_oxygens_on_Si": 0.04, "share_of_its_oxygens_on_Hf": 0.96}}, "Si_O_Si_bridges": 48, "oxygens_on_one_Si": 1, "O_O_bonds": 0}, "structure_from_the_learned_potentials": {"cell_angstrom": [10.5, 10.5, 30.0], "elements": "O O O Si O Si O Si O O O Si Si O Si O Si O O Si O O O Si Si O O O Si Si O Si O Si O Si O Si O Si O O Si O Si O O O O Si O O O O O O O O O O Si O Si O Si O O O O O Si O O O O O Hf O Hf Hf Hf Hf O O O O Hf O O Hf O O Hf O O Hf O O Hf O O O Hf O O O O Hf O Hf Hf O O O Hf O Hf O Hf O Hf O O Hf O O O O O O O O O O Hf Hf O Hf O Hf O O Hf O O O Bi O O O Bi O O O Bi O Bi O Bi O Bi Bi Bi O", "tags": "00010110010111000001011011011100011010101001101101001010110000110101000111112111221121212222221222112111212122122211121211122221211211212212211211111111111111111111", "positions_angstrom": [[5.747, 2.725, 7.77], [1.735, 3.892, 5.801], [0.318, 4.396, 7.948], [6.3, 3.039, 9.226], [6.294, 5.914, 7.63], [4.827, 3.773, 11.647], [1.359, 3.918, 10.389], [0.259, 4.372, 6.32], [9.318, 0.576, 5.539], [0.315, 4.813, 12.558], [5.131, 6.697, 5.534], [9.77, 8.76, 11.332], [0.635, 4.989, 9.426], [0.553, 2.154, 12.052], [8.843, 1.992, 6.2], [10.344, 5.91, 5.917], [7.461, 5.685, 8.732], [9.013, 8.357, 6.179], [1.593, 8.544, 7.903], [6.699, 9.004, 11.184], [6.5, 4.325, 5.579], [5.673, 8.957, 9.925], [10.086, 10.117, 12.209], [5.953, 2.95, 6.181], [1.618, 7.955, 9.387], [6.441, 7.713, 12.169], [3.918, 0.04, 8.766], [9.79, 5.479, 10.254], [9.7, 5.786, 11.849], [4.279, 8.964, 9.11], [9.634, 3.344, 5.71], [9.035, 6.769, 6.381], [1.346, 0.962, 8.572], [1.5, 3.588, 12.037], [5.779, 2.57, 12.297], [6.416, 5.857, 6.0], [0.412, 8.651, 10.198], [2.049, 9.017, 6.421], [6.814, 1.745, 10.052], [10.226, 0.905, 8.602], [6.988, 6.358, 10.116], [4.352, 7.884, 7.873], [3.193, 3.701, 6.529], [1.536, 6.348, 9.331], [6.755, 6.169, 11.715], [0.735, 9.336, 5.563], [3.045, 8.417, 10.06], [5.516, 5.198, 12.128], [9.304, 1.963, 7.768], [6.841, 1.494, 11.664], [8.743, 6.346, 7.954], [9.842, 10.011, 7.876], [1.798, 3.31, 13.76], [4.4, 3.028, 5.616], [8.27, 8.901, 10.731], [3.531, 5.275, 7.01], [5.065, 3.699, 10.046], [3.248, 3.711, 11.988], [7.236, 1.981, 5.864], [2.794, 10.474, 6.528], [9.833, 9.723, 6.276], [7.792, 6.409, 5.426], [9.834, 1.171, 11.678], [8.382, 1.724, 12.216], [3.943, 6.858, 6.636], [9.702, 1.013, 10.094], [7.516, 4.09, 9.049], [9.962, 7.377, 12.19], [2.828, 7.73, 5.823], [3.059, 2.506, 7.651], [2.815, 0.906, 7.881], [3.908, 0.542, 16.027], [2.188, 7.996, 20.88], [9.227, 0.457, 20.342], [7.498, 8.152, 18.876], [3.661, 8.571, 14.442], [0.447, 5.65, 24.144], [0.54, 8.106, 18.94], [3.032, 1.776, 14.608], [0.416, 6.763, 20.417], [2.198, 8.314, 23.039], [7.446, 5.651, 24.144], [2.132, 9.142, 17.052], [9.218, 8.014, 20.948], [7.448, 6.903, 22.56], [6.233, 5.956, 19.096], [9.196, 8.314, 23.042], [5.762, 8.034, 20.896], [7.445, 4.179, 22.756], [5.694, 3.063, 23.046], [0.446, 9.429, 22.756], [9.195, 4.503, 24.571], [7.448, 0.398, 24.15], [7.444, 1.652, 22.568], [4.594, 6.823, 16.334], [0.447, 0.397, 24.15], [5.701, 9.751, 24.571], [2.197, 4.501, 24.574], [2.216, 9.31, 19.238], [8.783, 5.043, 17.225], [7.449, 9.432, 22.753], [3.688, 2.74, 18.771], [7.358, 1.641, 20.396], [0.356, 2.899, 18.896], [5.692, 1.695, 24.522], [5.638, 2.792, 20.933], [2.195, 6.943, 24.512], [0.493, 1.468, 20.427], [5.696, 6.946, 24.514], [3.945, 5.65, 24.142], [5.711, 9.438, 19.267], [3.943, 4.177, 22.754], [9.194, 9.749, 24.574], [9.198, 1.693, 24.522], [9.136, 4.017, 19.048], [0.866, 0.343, 18.608], [0.987, 0.297, 16.541], [2.194, 1.691, 24.525], [2.053, 4.035, 19.066], [5.694, 4.505, 24.568], [3.995, 8.862, 16.351], [5.839, 9.001, 17.124], [3.942, 8.192, 18.852], [2.194, 3.06, 23.049], [0.446, 6.902, 22.559], [3.947, 6.903, 22.558], [2.199, 9.748, 24.569], [0.845, 5.214, 15.635], [9.199, 6.944, 24.516], [0.44, 5.459, 18.64], [4.114, 0.203, 18.742], [0.446, 1.65, 22.567], [2.038, 5.417, 20.499], [9.654, 10.414, 16.416], [9.194, 3.062, 23.048], [3.985, 1.517, 20.48], [3.944, 1.651, 22.567], [5.699, 8.314, 23.04], [9.21, 2.876, 20.921], [3.949, 0.398, 24.149], [3.951, 9.43, 22.755], [1.381, 2.272, 16.1], [7.543, 6.908, 20.476], [0.446, 4.177, 22.757], [6.478, 10.428, 11.944], [8.151, 5.548, 12.333], [4.034, 6.518, 20.298], [7.133, 0.33, 18.746], [2.196, 2.801, 20.863], [4.207, 3.185, 15.606], [5.024, 1.899, 17.314], [3.66, 0.82, 13.025], [5.669, 0.288, 20.771], [1.595, 0.183, 14.555], [9.087, 9.762, 18.537], [2.244, 0.26, 20.68], [3.305, 5.222, 15.638], [9.04, 5.562, 20.318], [2.561, 9.565, 13.026], [7.541, 2.933, 18.858], [0.04, 3.438, 14.926], [10.288, 6.477, 16.962], [6.598, 6.849, 17.204], [2.952, 5.073, 17.631]]}, "structure_after_r2SCAN": {"cell_angstrom": [10.5, 10.5, 30.0], "elements": "O O O Si O Si O Si O O O Si Si O Si O Si O O Si O O O Si Si O O O Si Si O Si O Si O Si O Si O Si O O Si O Si O O O O Si O O O O O O O O O O Si O Si O Si O O O O O Si O O O O O Hf O Hf Hf Hf Hf O O O O Hf O O Hf O O Hf O O Hf O O Hf O O O Hf O O O O Hf O Hf Hf O O O Hf O Hf O Hf O Hf O O Hf O O O O O O O O O O Hf Hf O Hf O Hf O O Hf O O O Bi O O O Bi O O O Bi O Bi O Bi O Bi Bi Bi O", "tags": "00010110010111000001011011011100011010101001101101001010110000110101000111112111221121212222221222112111212122122211121211122221211211212212211211111111111111111111", "positions_angstrom": [[5.747, 2.725, 7.77], [1.735, 3.892, 5.801], [0.318, 4.396, 7.948], [6.286, 3.048, 9.234], [6.294, 5.914, 7.63], [4.784, 3.773, 11.653], [1.319, 3.932, 10.428], [0.259, 4.372, 6.32], [9.318, 0.576, 5.539], [0.244, 4.83, 12.564], [5.131, 6.697, 5.534], [9.751, 8.768, 11.33], [0.609, 4.99, 9.442], [0.549, 2.147, 12.083], [8.843, 1.992, 6.2], [10.344, 5.91, 5.917], [7.461, 5.685, 8.732], [9.013, 8.357, 6.179], [1.593, 8.544, 7.903], [6.683, 9.016, 11.18], [6.5, 4.325, 5.579], [5.663, 8.961, 9.919], [10.061, 10.12, 12.216], [5.953, 2.95, 6.181], [1.604, 7.958, 9.394], [6.413, 7.724, 12.16], [3.918, 0.04, 8.766], [9.75, 5.486, 10.244], [9.648, 5.796, 11.842], [4.266, 8.961, 9.116], [9.634, 3.344, 5.71], [9.035, 6.769, 6.381], [1.346, 0.962, 8.572], [1.451, 3.607, 12.092], [5.769, 2.588, 12.289], [6.416, 5.857, 6.0], [0.392, 8.656, 10.194], [2.049, 9.017, 6.421], [6.803, 1.75, 10.047], [10.226, 0.905, 8.602], [6.971, 6.364, 10.104], [4.352, 7.884, 7.873], [3.193, 3.701, 6.529], [1.506, 6.352, 9.334], [6.708, 6.178, 11.7], [0.735, 9.336, 5.563], [3.033, 8.411, 10.056], [5.465, 5.214, 12.102], [9.304, 1.963, 7.768], [6.824, 1.504, 11.662], [8.743, 6.346, 7.954], [9.842, 10.011, 7.876], [1.706, 3.4, 13.826], [4.4, 3.028, 5.616], [8.252, 8.916, 10.726], [3.531, 5.275, 7.01], [5.037, 3.69, 10.047], [3.21, 3.702, 12.016], [7.236, 1.981, 5.864], [2.794, 10.474, 6.528], [9.833, 9.723, 6.276], [7.792, 6.409, 5.426], [9.825, 1.18, 11.692], [8.366, 1.728, 12.205], [3.943, 6.858, 6.636], [9.722, 1.018, 10.1], [7.516, 4.09, 9.049], [9.917, 7.385, 12.184], [2.828, 7.73, 5.823], [3.059, 2.506, 7.651], [2.815, 0.906, 7.881], [3.754, 0.698, 16.228], [1.949, 8.164, 21.061], [8.953, 0.615, 20.455], [7.266, 8.408, 19.118], [3.458, 8.712, 14.672], [0.179, 5.824, 24.351], [0.266, 8.279, 19.123], [2.955, 1.932, 14.789], [0.139, 6.949, 20.619], [1.93, 8.488, 23.246], [7.178, 5.824, 24.351], [1.896, 9.334, 17.216], [8.974, 8.193, 21.163], [7.18, 7.077, 22.767], [6.082, 6.153, 19.271], [8.928, 8.488, 23.249], [5.499, 8.208, 21.096], [7.177, 4.353, 22.963], [5.426, 3.237, 23.253], [0.178, 9.603, 22.963], [8.927, 4.676, 24.778], [7.18, 0.572, 24.357], [7.176, 1.826, 22.775], [4.416, 6.972, 16.558], [0.178, 0.571, 24.357], [5.433, 9.925, 24.778], [1.928, 4.674, 24.78], [1.925, 9.479, 19.401], [8.538, 5.21, 17.409], [7.181, 9.605, 22.96], [3.427, 2.907, 18.985], [7.083, 1.847, 20.602], [0.091, 3.07, 19.096], [5.423, 1.869, 24.729], [5.365, 2.971, 21.126], [1.927, 7.117, 24.718], [0.222, 1.632, 20.623], [5.428, 7.119, 24.721], [3.677, 5.824, 24.349], [5.449, 9.606, 19.48], [3.675, 4.351, 22.961], [8.926, 9.923, 24.781], [8.93, 1.867, 24.729], [8.873, 4.204, 19.252], [0.619, 0.533, 18.769], [0.81, 0.545, 16.71], [1.926, 1.864, 24.732], [1.792, 4.202, 19.283], [5.426, 4.678, 24.775], [3.782, 9.028, 16.583], [5.626, 9.182, 17.339], [3.681, 8.379, 19.026], [1.926, 3.234, 23.256], [0.178, 7.076, 22.766], [3.679, 7.077, 22.766], [1.931, 9.922, 24.776], [0.619, 5.348, 15.752], [8.931, 7.117, 24.723], [0.184, 5.622, 18.834], [3.866, 0.394, 18.928], [0.178, 1.824, 22.774], [1.771, 5.592, 20.714], [9.462, 10.877, 16.494], [8.926, 3.236, 23.255], [3.71, 1.68, 20.691], [3.675, 1.825, 22.774], [5.431, 8.488, 23.247], [8.933, 3.039, 21.112], [3.68, 0.571, 24.356], [3.683, 9.604, 22.962], [1.291, 2.493, 16.263], [7.303, 7.116, 20.687], [0.178, 4.351, 22.964], [6.454, 10.439, 11.938], [8.098, 5.557, 12.323], [3.736, 6.711, 20.525], [6.82, 0.572, 18.908], [1.921, 2.968, 21.063], [4.061, 3.374, 15.782], [4.833, 2.071, 17.573], [3.628, 0.952, 13.236], [5.406, 0.457, 20.978], [1.454, 0.397, 14.702], [8.769, 10.046, 18.597], [1.965, 0.418, 20.867], [3.119, 5.381, 15.861], [8.794, 5.749, 20.523], [2.451, 9.744, 13.219], [7.272, 3.134, 19.058], [-0.071, 3.536, 15.011], [10.067, 6.599, 17.116], [6.417, 7.052, 17.401], [2.69, 5.246, 17.833]]}, "run_times": ["melt and quench of 2 cells with the learned potential PET-MAD, 64 runs (164 atoms): 2,056 to 6,137 s each on 4 vCPUs (AMD EPYC, Intel Xeon).", "r²SCAN relaxation, 128 runs (164 atoms): 102 to 1,683 s each on 16 vCPUs (AMD EPYC, Intel Xeon).", "HSE06 single point, 4 runs (164 atoms): 392 to 1,036 s each on 16 vCPUs (AMD EPYC, Intel Xeon)."]}